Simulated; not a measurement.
{"material": "amorphous SiO₂/largely crystalline HfO₂ with an oxide layer of 75% Li and 25% W", "family": "dipole layers between amorphous silica and largely crystalline hafnia", "design": {"dopant": "Li", "codopant": "W", "share": 25}, "added_cations_1e14_per_cm2": {"Li": 5.44, "W": 1.81}, "method": "Learned potentials made this structure. NEP89 quenched the two films, and PET-MAD relaxed them, and then, with every mass set to 25 u, melted the middle of the stack at 5000 K, held it at 3200 K for 4.5 ps, cooled it to 1400 K in 9 ps and then to 100 K, and relaxed it. r²SCAN at 500 eV (PAW, Γ point, dipole correction) then relaxed it for up to 12 steps, towards 0.12 eV/Å. Atoms tagged 0 stayed where the potentials put them, and those tagged 2 moved as one body. The undoped stacks' and crystalline oxides' values were calculated beforehand in the DFT code, with the same PAW files. A threshold shift is the vacuum step of a blank, which is the same stack with a layer of HfO₂, less this stack's.", "check_against_measurements": "This method missed its check: for six elements, differences between mean shifts were 0.32 V off, where 0.25 was allowed and predicting no change gives 0.44. That supports a large change's direction, and not its size. The other quantities are unchecked. No measured shift was compared for Li. No measured shift was compared for W.", "limits": "There is no silicon channel, gate metal or fixed charge, and the layer was put at the interface by hand. The potentials have no explicit long-range electrostatics. PET-MAD's energies favour large dipoles more than r²SCAN's do, so it probably exaggerates differences between layers. The slab's free faces can set its gap. The melt's height is fixed by an assumed volume for each oxide, which the added thickness mostly repeats.", "note": "This is one small glass. Its step scatters from glass to glass by 0.6 to 1.2 V, depending on the layer, so only the mean of many is a prediction. A state's shares are as the DFT code divides it among the atoms, and another division would give other shares.", "zero_of_the_shifts": "The blank only adds HfO₂ to HfO₂, which should shift nothing, yet its vacuum step lies 0.26 ± 0.05 V from that of the stack with no layer, for an unknown cause. So the zero of these shifts is unsure by about that much, and those from the blank were mostly more negative than the measured ones.", "threshold_shift_of_all_cells_V": {"mean": -0.741, "standard_error": 0.079, "cells": 127, "mean_from_the_stack_with_no_layer": -0.474}, "r2SCAN": {"vacuum_step_hafnia_less_silica_eV": -1.893, "slab_gap_eV": 3.07, "highest_filled_state_shares": {"O": 0.94, "Si": 0.03, "Hf": 0.0, "Li": 0.02, "W": 0.0}, "lowest_empty_state_shares": {"O": 0.38, "Si": 0.02, "Hf": 0.04, "Li": 0.0, "W": 0.56}, "threshold_shift_V": 0.212, "largest_force_left_eV_per_angstrom": 0.103, "dopants": {"Li": {"effective_coordination_number": 3.44, "oxygen_bond_angstrom": 2.004, "share_of_its_oxygens_on_Si": 0.29, "share_of_its_oxygens_on_Hf": 0.71}, "W": {"effective_coordination_number": 4.28, "oxygen_bond_angstrom": 1.827, "share_of_its_oxygens_on_Si": 0.4, "share_of_its_oxygens_on_Hf": 0.3}}, "Si_O_Si_bridges": 42, "oxygens_on_one_Si": 12, "O_O_bonds": 0}, "structure_from_the_learned_potentials": {"cell_angstrom": [10.5, 10.5, 28.0], "elements": "O O Si O O Si O Si Si O O O Si O O O O O O O O O O Si O O O O O Si Si O Si Si O O O O Si O O O O Si Si O Si Si Si O O Si Si O Si O O O Si O O O Si O Si O O Si O O O Si O O Hf O O O Hf O Hf O O O O O O Hf O O Hf O O O O O Hf O Hf O Hf O Hf O Hf Hf O Hf Hf Hf O Hf O O Hf O O Hf O Hf O Hf O O O O O O O O Hf Hf O Hf O O O O Hf O Hf O O O Li O O O Li W O O O Li W O Li O Li Li O", "tags": "10111001000001111011110001100110010111100010001010000010110100100001101012122121121112211211112112221122221222212121212211221221111211122221121211111111111111111", "positions_angstrom": [[6.37, 6.86, 10.839], [4.267, 9.809, 8.715], [7.272, 10.444, 12.036], [8.59, 3.419, 11.275], [2.073, 3.367, 14.136], [1.011, 0.326, 6.668], [6.202, 9.382, 6.794], [1.23, 7.913, 14.126], [4.406, 6.244, 7.136], [1.91, 1.123, 5.566], [3.037, 5.492, 7.527], [6.726, 3.792, 5.107], [10.164, 8.204, 6.555], [1.169, 6.502, 9.913], [5.239, 2.291, 13.322], [5.891, 10.191, 12.811], [0.484, 0.527, 12.263], [7.624, 4.59, 7.525], [1.932, 9.53, 10.382], [0.646, 9.677, 17.208], [1.68, 4.619, 11.848], [3.079, 1.284, 10.057], [8.337, 10.475, 7.785], [10.288, 6.881, 9.096], [7.386, 8.302, 8.833], [2.068, 4.109, 9.353], [7.737, 9.103, 11.258], [5.408, 3.419, 7.388], [9.9, 5.67, 8.09], [1.639, 9.885, 11.944], [8.878, 3.722, 12.814], [10.489, 1.35, 7.373], [3.357, 1.663, 6.093], [2.184, 5.354, 10.494], [8.288, 2.269, 6.453], [2.995, 10.441, 12.644], [3.754, 5.826, 10.755], [5.483, 5.522, 12.892], [7.625, 7.784, 10.328], [9.252, 4.658, 5.603], [2.946, 2.609, 7.374], [0.332, 9.541, 5.942], [5.667, 4.256, 15.245], [2.288, 4.052, 7.702], [7.985, 3.82, 6.135], [8.599, 2.178, 9.089], [7.631, 2.576, 10.304], [4.647, 9.438, 7.174], [2.809, 10.42, 9.282], [0.233, 6.815, 5.92], [1.908, 10.267, 7.892], [6.268, 4.406, 8.378], [8.918, 1.454, 7.691], [4.84, 5.424, 5.77], [4.984, 6.487, 11.667], [10.433, 8.205, 8.169], [4.339, 7.797, 12.335], [6.483, 3.628, 9.781], [7.622, 9.087, 7.448], [9.077, 7.026, 10.21], [4.16, 0.255, 6.321], [5.475, 5.844, 8.345], [9.922, 0.903, 13.456], [4.175, 7.852, 6.927], [10.364, 5.351, 6.558], [8.543, 8.26, 6.395], [1.026, 4.237, 6.701], [6.505, 5.149, 14.105], [1.852, 6.357, 13.949], [4.233, 2.712, 5.177], [8.483, 0.266, 13.073], [5.255, 3.833, 5.792], [10.382, 0.578, 14.978], [6.758, 0.785, 22.833], [6.774, 2.678, 18.744], [6.761, 4.284, 22.843], [1.507, 0.783, 22.834], [0.401, 0.771, 19.192], [2.803, 9.525, 22.465], [5.839, 9.73, 17.448], [7.189, 6.171, 18.721], [9.528, 2.532, 21.074], [9.166, 6.303, 17.357], [7.233, 1.549, 15.221], [8.202, 1.03, 18.309], [9.2, 7.784, 22.886], [6.806, 6.031, 20.881], [9.78, 0.52, 16.976], [4.59, 0.826, 15.45], [6.803, 9.534, 20.876], [3.175, 6.166, 19.103], [3.019, 0.846, 19.232], [6.628, 6.946, 17.009], [5.338, 8.509, 15.169], [6.807, 2.541, 20.879], [0.284, 4.171, 19.157], [9.918, 4.398, 17.434], [1.555, 6.029, 20.881], [2.805, 2.528, 22.467], [6.759, 7.786, 22.835], [7.287, 9.748, 18.745], [8.066, 4.132, 18.122], [8.055, 9.531, 22.46], [4.275, 9.527, 21.074], [0.141, 0.782, 21.36], [8.056, 2.53, 22.464], [1.874, 7.672, 19.048], [8.055, 6.031, 22.466], [2.804, 6.026, 22.469], [0.14, 7.781, 21.36], [3.948, 7.778, 22.891], [4.313, 9.224, 13.634], [3.953, 4.277, 22.893], [0.065, 2.465, 17.11], [5.389, 7.779, 21.364], [2.501, 8.687, 14.75], [4.278, 6.029, 21.081], [4.307, 0.792, 17.643], [1.507, 7.778, 22.836], [0.144, 4.282, 21.364], [2.665, 1.901, 17.009], [1.838, 9.666, 18.799], [9.2, 0.779, 22.885], [9.526, 9.533, 21.068], [5.775, 4.422, 19.242], [3.948, 0.773, 22.887], [1.558, 2.538, 20.88], [7.464, 6.353, 14.607], [2.899, 4.2, 18.771], [5.475, 2.513, 17.208], [4.816, 7.928, 16.984], [5.394, 4.281, 21.368], [5.119, 7.393, 19.178], [1.72, 2.499, 18.714], [5.744, 0.879, 19.277], [4.28, 2.531, 21.08], [1.553, 9.53, 20.877], [9.203, 4.28, 22.887], [5.389, 0.779, 21.361], [7.976, 7.925, 19.185], [8.561, 7.464, 15.904], [1.51, 4.281, 22.842], [8.369, 9.387, 16.679], [9.528, 6.032, 21.077], [1.45, 2.35, 15.633], [3.343, 9.452, 17.397], [1.041, 8.521, 12.629], [10.31, 7.775, 14.906], [6.624, 10.059, 15.678], [5.659, 2.282, 15.006], [7.05, 1.24, 11.022], [7.515, 3.963, 13.596], [9.862, 4.995, 12.98], [4.222, 1.242, 11.746], [1.046, 4.739, 13.809], [3.707, 6.284, 17.201], [2.047, 9.92, 15.976], [0.272, 4.728, 15.493], [4.351, 4.3, 17.251], [1.92, 2.586, 10.532], [9.789, 2.537, 13.438]]}, "structure_after_r2SCAN": {"cell_angstrom": [10.5, 10.5, 28.0], "elements": "O O Si O O Si O Si Si O O O Si O O O O O O O O O O Si O O O O O Si Si O Si Si O O O O Si O O O O Si Si O Si Si Si O O Si Si O Si O O O Si O O O Si O Si O O Si O O O Si O O Hf O O O Hf O Hf O O O O O O Hf O O Hf O O O O O Hf O Hf O Hf O Hf O Hf Hf O Hf Hf Hf O Hf O O Hf O O Hf O Hf O Hf O O O O O O O O Hf Hf O Hf O O O O Hf O Hf O O O Li O O O Li W O O O Li W O Li O Li Li O", "tags": "10111001000001111011110001100110010111100010001010000010110100100001101012122121121112211211112112221122221222212121212211221221111211122221121211111111111111111", "positions_angstrom": [[6.401, 6.87, 10.806], [4.267, 9.809, 8.715], [7.378, 10.481, 12.014], [8.696, 3.495, 11.164], [2.118, 3.467, 14.068], [1.011, 0.326, 6.668], [6.202, 9.382, 6.794], [1.284, 7.992, 14.013], [4.406, 6.244, 7.136], [1.91, 1.123, 5.566], [3.037, 5.492, 7.527], [6.726, 3.792, 5.107], [10.164, 8.204, 6.555], [1.183, 6.524, 9.884], [5.186, 2.402, 13.114], [6.036, 10.25, 12.849], [0.583, 0.737, 12.117], [7.624, 4.59, 7.525], [1.963, 9.57, 10.346], [0.699, 9.648, 16.945], [1.707, 4.617, 11.772], [3.068, 1.346, 9.992], [8.337, 10.475, 7.785], [10.288, 6.881, 9.096], [7.386, 8.302, 8.833], [2.063, 4.111, 9.336], [7.776, 9.13, 11.227], [5.408, 3.419, 7.388], [9.9, 5.67, 8.09], [1.682, 10.019, 11.875], [8.921, 3.831, 12.704], [10.489, 1.35, 7.373], [3.357, 1.663, 6.093], [2.206, 5.38, 10.432], [8.288, 2.269, 6.453], [3.045, 10.563, 12.565], [3.757, 5.876, 10.689], [5.412, 5.638, 12.842], [7.652, 7.799, 10.321], [9.252, 4.658, 5.603], [2.946, 2.609, 7.374], [0.332, 9.541, 5.942], [5.7, 4.301, 15.092], [2.288, 4.052, 7.702], [7.985, 3.82, 6.135], [8.599, 2.178, 9.089], [7.664, 2.625, 10.296], [4.647, 9.438, 7.174], [2.825, 10.456, 9.252], [0.233, 6.815, 5.92], [1.908, 10.267, 7.892], [6.268, 4.406, 8.378], [8.918, 1.454, 7.691], [4.84, 5.424, 5.77], [4.973, 6.578, 11.581], [10.433, 8.205, 8.169], [4.358, 7.949, 12.142], [6.482, 3.64, 9.788], [7.622, 9.087, 7.448], [9.094, 7.03, 10.217], [4.16, 0.255, 6.321], [5.475, 5.844, 8.345], [10.026, 1.015, 13.343], [4.175, 7.852, 6.927], [10.364, 5.351, 6.558], [8.543, 8.26, 6.395], [1.026, 4.237, 6.701], [6.512, 5.226, 13.961], [1.927, 6.455, 13.771], [4.233, 2.712, 5.177], [8.641, 0.263, 12.998], [5.255, 3.833, 5.792], [10.577, 0.679, 14.829], [6.812, 0.796, 22.535], [6.806, 2.684, 18.452], [6.816, 4.296, 22.545], [1.561, 0.794, 22.536], [0.423, 0.769, 18.869], [2.857, 9.537, 22.167], [5.888, 9.733, 17.157], [7.296, 6.15, 18.448], [9.582, 2.544, 20.776], [9.178, 6.327, 17.211], [7.268, 1.653, 14.928], [8.241, 1.074, 18.071], [9.254, 7.796, 22.588], [6.86, 6.043, 20.583], [9.88, 0.564, 16.846], [4.674, 0.78, 15.187], [6.857, 9.546, 20.578], [3.214, 6.167, 18.817], [3.058, 0.86, 18.954], [6.675, 6.961, 16.791], [5.409, 8.44, 14.934], [6.862, 2.553, 20.581], [0.37, 4.221, 18.903], [9.977, 4.429, 17.201], [1.609, 6.04, 20.583], [2.859, 2.54, 22.169], [6.813, 7.797, 22.537], [7.329, 9.759, 18.446], [8.124, 4.096, 17.832], [8.109, 9.543, 22.162], [4.329, 9.539, 20.776], [0.195, 0.794, 21.062], [8.11, 2.542, 22.166], [1.891, 7.66, 18.752], [8.11, 6.043, 22.168], [2.858, 6.038, 22.171], [0.194, 7.793, 21.062], [4.003, 7.79, 22.594], [4.369, 9.322, 13.512], [4.007, 4.289, 22.595], [0.137, 2.52, 16.879], [5.443, 7.791, 21.066], [2.57, 8.754, 14.619], [4.332, 6.041, 20.783], [4.354, 0.77, 17.374], [1.561, 7.79, 22.538], [0.198, 4.294, 21.066], [2.683, 1.827, 16.702], [1.897, 9.639, 18.502], [9.254, 0.791, 22.587], [9.581, 9.544, 20.77], [5.839, 4.44, 18.948], [4.002, 0.785, 22.589], [1.612, 2.55, 20.582], [7.525, 6.397, 14.429], [2.984, 4.18, 18.482], [5.483, 2.512, 16.923], [4.843, 7.917, 16.736], [5.448, 4.293, 21.07], [5.065, 7.436, 18.905], [1.804, 2.52, 18.413], [5.783, 0.886, 18.987], [4.334, 2.543, 20.782], [1.608, 9.541, 20.58], [9.257, 4.291, 22.589], [5.443, 0.791, 21.064], [7.99, 7.939, 18.935], [8.617, 7.498, 15.734], [1.565, 4.293, 22.544], [8.438, 9.432, 16.487], [9.582, 6.043, 20.779], [1.441, 2.265, 15.361], [3.398, 9.446, 17.137], [1.014, 8.704, 12.581], [10.374, 7.8, 14.79], [6.661, 10.096, 15.364], [5.668, 2.327, 14.782], [7.124, 1.298, 11.051], [7.495, 4.053, 13.377], [9.908, 5.092, 12.879], [4.195, 1.407, 11.616], [1.112, 4.835, 13.678], [3.722, 6.271, 16.913], [2.059, 10.103, 15.712], [0.301, 4.879, 15.343], [4.389, 4.351, 16.91], [1.843, 2.603, 10.537], [9.787, 2.636, 13.383]]}, "run_times": ["melt and quench of 2 cells with the learned potential PET-MAD, 64 runs (161 atoms): 2,930 to 5,419 s each on 4 vCPUs (AMD EPYC, Intel Xeon).", "r²SCAN relaxation, 127 runs (161 atoms): 95 to 744 s each on 16 vCPUs (AMD EPYC, Intel Xeon).", "HSE06 single point, 4 runs (161 atoms): 447 to 603 s each on 16 vCPUs (AMD EPYC, Intel Xeon)."]}